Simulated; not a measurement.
{"formula": "Y2O3", "space_group": "Ia-3", "property": "relaxed structure and ground state", "method": {"name": "vdW-DF-cx", "program": "VASP 6.6.1", "in_general": "The crystal is relaxed with density functional theory in VASP, a plane-wave PAW code, using vdW-DF-cx, a nonlocal van der Waals functional, with spin. DFT starts from a learned potential's guess (PET-MAD or PET-OMat) where that lies near the starting structure, and from the starting structure too where the guess goes far. A few collinear magnetic orders are tried wherever a moment survives, and the relaxation keeps the starting symmetry unless such an order lowers it. All this is at 0 K, for perfectly ordered crystals, without zero-point energy, spin–orbit coupling or a Hubbard U. VASP gives the energies, forces and stresses, and our own optimiser moves the atoms and the cell, with the stress corrected for the finite cutoff."}, "structure": {"cell": {"a": 10.572}, "sites": [["Y", "8a", 0, 0, 0], ["Y", "24d", 0.2841, 0, 0.25], ["O", "48e", 0.0978, 0.1408, 0.6302]], "relaxed_in": "vdW-DF-cx", "starting_structure": "a measured one from the Crystallography Open Database", "before_relaxation": {"space_group": "Ia-3", "cell": {"a": 10.604}, "sites": [["Y", "8a", 0, 0, 0], ["Y", "24d", 0.2824, 0, 0.25], ["O", "48e", 0.0985, 0.1405, 0.6306]]}}, "values": {"volume_Å3_per_atom": 14.77, "density_g_per_cm3": 5.08, "formation_energy_eV_per_atom": -3.724, "band_gap_eV": 4.2, "least_direct_gap_eV": 4.23, "magnetic_order": "none"}, "measured": ["Measured at 295 K: a = 10.604 Å (Ferreira et al., Journal of Synchrotron Radiation, 2005; COD 1513300). The relaxed volume is 0.9% smaller. In the measured cell, the relaxed fractional coordinates put every atom within 0.02 Å of its measured place."], "notes_on_the_results": {"notes": ["Relaxed Y₂O₃: space group Ia-3, 40 atoms in the primitive cell, 14.77 Å³ per atom, 5.08 g/cm³", "Neighbours: Y1 has 6 O at 2.28 Å [YO₆ octahedron, angles 80 to 100°]. Y2 has 6 O (2 at 2.25, 2 at 2.26 and 2 at 2.32 Å). O has 4 Y at 2.25 to 2.32 Å. The shortest Y–Y distance is 3.49 Å.", "Formation energy: −3.724 eV per atom, from hcp Y (space group P6_3/mmc) and O₂ molecules.", "Magnetism: no moments survive from a start with parallel spins.", "Band gap (vdW-DF-cx): 4.20 eV, indirect, from a point near k = (0.5, 0, 0) to Γ. At their nearest, the two edges' k-points lie 0.30 Å⁻¹ apart. The least direct gap is 4.23 eV, at Γ. Here k is in the reciprocal axes of the conventional cell."]}, "run_times": {"this_calculation": ["The learned potential PET-MAD, first guess at the structure, which DFT may not use (40 atoms): 13 s on 4 vCPUs (AMD EPYC).", "VASP, vdW-DF-cx single point, 2 runs (40 atoms): 5.0 min (32 k-points) and 9.1 min (2×2×2 k-mesh, spin-polarised, light settings) on 32 vCPUs.", "The learned potential PET-OMat, finite-difference Hessian to precondition DFT's relaxation (40 atoms): 10 s on 4 vCPUs (Intel Xeon).", "VASP, vdW-DF-cx relaxation (40 atoms, 2×2×2 k-mesh, 7 steps): 15 min on 32 vCPUs (Intel Xeon).", "VASP, vdW-DF-cx single point with band energies (40 atoms, 3×3×3 k-mesh, bands at 38 k-points): 17 min on 32 vCPUs (Intel Xeon).", "Together these used 25 vCPU-hours."]}}